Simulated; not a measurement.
{"formula": "BeGeBr4", "space_group": "Cmcm", "property": "band gap", "method": {"name": "HSE06, without phonons or spin–orbit coupling, but for the values that name the coupling", "program": "dft", "known_error": "In our tests on 31 oxides and halides of Zn, Cd, Ga, In, Ge, Sn or Sb, HSE06's gap was nearly always narrower than the measured one, by 0.55 eV on average."}, "notes": ["HSE06's band edges were sought on its k-mesh, at points where the ground state's bands lie at or near their edges, and where its own levels pointed to a narrower gap. So a place that symmetry doesn't fix is usually taken from those bands, and is only rough.", "Coordinates of k are in the reciprocal axes of the conventional cell."], "structure": {"cell": {"a": 8.994, "b": 8.17, "c": 9.333}, "sites": [["Be", "4c", 0, 0.1126, 0.25], ["Ge", "4c", 0, 0.5131, 0.25], ["Br", "8f", 0, 0.2846, 0.0633], ["Br", "8g", 0.1891, 0.9545, 0.25]], "relaxed_in": "r²SCAN+rVV10", "starting_structure": "a calculated one from the Alexandria database"}, "values": {"band_gap_eV": 4.0, "gap_type": "indirect, but nearly direct", "valence_top_at": "near k = (0.57, 0, 0.39)", "conduction_bottom_at": "near k = (0.57, 0.01, 0)", "least_direct_gap_eV": 4.03, "least_direct_gap_at": "near k = (0.57, 0.01, 0)", "band_gap_with_spin_orbit_eV": 3.95}, "ground_state": {"method": "r²SCAN+rVV10", "program": "dft", "energy_above_hull_meV_per_atom": 60, "band_gap_eV": 3.42, "magnetic_order": "none"}, "notes_on_the_results": {"notes": ["At their nearest, the two edges' k-points lie 0.26 Å⁻¹ apart.", "The gap with spin–orbit coupling is HSE06's, less the 0.05 eV that the coupling takes from the gap in r²SCAN on this structure."]}, "run_times": {"this_property": ["HSE06 single point with band energies (12 atoms, 16 k-points, bands at 7 k-points): 17 s on 16 vCPUs (Intel Xeon).", "r²SCAN single point, 2 runs (12 atoms): 9 s (32 k-points) and 13 s (108 k-points) on 4 vCPUs (Intel Xeon).", "r²SCAN single point with band energies (12 atoms, 32 k-points, bands at 60 k-points): 7 s on 16 vCPUs (Intel Xeon).", "r²SCAN single point with band energies, 4 runs (12 atoms, 32 k-points): from 10 s (bands at 10 k-points) to 17 s (bands at 30 k-points) on 4 vCPUs (Intel Xeon), summing to 54 s.", "r²SCAN+SOC single point with band energies (12 atoms, 32 k-points, with a search for the band edges over many further k-points): 13 s on 16 vCPUs (Intel Xeon).", "Together these used 15 vCPU-minutes.", "Of these, the runs added for a study of the band edges with spin–orbit coupling (methods run: r²SCAN, r²SCAN+SOC) used 10 vCPU-minutes.", "A calculation may also rest on runs that weren't added for it."]}}